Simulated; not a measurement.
{"material": "amorphous Ge₁₀Te₆₃Se₂₇", "family": "selector and phase-change alloys", "design": {"base": "Te", "second": "Ge", "second_percent": 10, "third": "Se", "third_percent": 27, "fourth": null, "fourth_percent": 0}, "nominal_atomic_percent": {"Ge": 10.0, "Se": 27.0, "Te": 63.0}, "method": "One cell of this glass, which learned potentials quenched from the melt and DFT then relaxed. One cell's values scatter about the glass's. The melts were cooled under a load, which was chosen to bring six trial glasses near their measured densities. So fast a quench leaves more disorder than a real glass has, and the composition may really crystallise or unmix. VASP then calculated the cells in r²SCAN+rVV10 at one k-point, without spin. A cell counts as relaxed if no force is over 0.15 eV/Å. A learned potential proposes how the ions follow a strain or a field, and directions in which it slides are pinned. That can leave one cell's modulus a fifth too high. The moduli are Voigt's averages, an upper bound. Neighbours are counted within 0.4 Å of the sum of their covalent radii but not across four-membered rings, and their means are over the atoms. The mean bond length averages each kind of bond's median. The formation energy is from the elements' crystals and molecules, whose runs had their own cutoff and k-meshes, with no correction. The electrons' responses are plain r²SCAN's. The spectrum is of independent electrons on a finer mesh, with the empty bands raised by HSE06's shift. Tauc's line is fitted where α is 100,000 to 400,000 per cm. The index is at 1550 nm, from that spectrum alone. The index leaves out the defects' absorption, below the Tauc gap or under 0.25 eV in r²SCAN. A nearly gapless cell's index can be a fifth from the others'.", "check_against_measurements": {"summary": "Against measurements on chalcogenide films and glasses, this method's mean error, and its root-mean-square error in a change, were: density 3% low and 4% (32 cases, and 1 with no value); Young's modulus 14% low and 20% (32 cases); index 7% high and 11% (18 cases); dielectric constant κ 4% high and 24% (8 cases, and 2 with no value); Tauc gap 22% low and 29% (27 cases). Over amorphous materials of all sorts, they were 1% high and 2% for 50 bond lengths, and 1% high and 13% for 53 coordination numbers. Between like materials the Tauc gap did no better than predicting no change. There were too few cases to judge dielectric constant κ. No formation energy or thermal conductivity was compared.", "properties": {"density": {"bar": "met", "least_change_taken_as_resolved": "10%"}, "Young's modulus": {"bar": "missed, with an error in a change of 20%, against a bar of 13% and 44% for predicting no change", "least_change_taken_as_resolved": "22%"}, "refractive index": {"bar": "missed, with an error in a change of 11%, against a bar of 3.5% and 22% for predicting no change", "least_change_taken_as_resolved": "13%"}, "mean bond length": {"bar": "missed, with an error in a change of 2.7% among films, against a bar of 2% and 22% for predicting no change", "least_change_taken_as_resolved": "4%"}, "mean coordination number": {"bar": "missed, with an error in a change of 13% (15% among films), against a bar of 10% and 69% for predicting no change", "least_change_taken_as_resolved": "17%"}}, "failed": {"Tauc gap, between like materials": "an error in a change of 29%, against a bar of 9% and 24% for predicting no change"}}, "atoms_in_the_cell": {"Ge": 10, "Se": 27, "Te": 63}, "density_g_per_cm3": 5.234, "youngs_modulus_gpa": 17.517, "mean_coordination": 2.42, "mean_bond_length_angstrom": 2.664, "formation_energy_ev_per_atom": 0.022, "bulk_modulus_gpa": 14.938, "shear_modulus_gpa": 6.714, "failures": [], "structure_from_the_learned_potential": {"cubic_cell_side_angstrom": 15.012, "positions_angstrom": {"Ge": [[8.872, 1.469, 12.354], [5.045, 13.218, 8.942], [2.604, 9.558, 10.711], [4.768, 4.55, 7.265], [12.498, 12.52, 9.69], [11.885, 14.332, 12.704], [14.968, 4.984, 0.974], [11.21, 0.916, 9.588], [2.568, 13.271, 10.825], [10.738, 1.177, 0.438]], "Se": [[8.817, 14.811, 0.698], [9.787, 7.583, 2.931], [11.56, 13.99, 3.269], [12.085, 1.79, 7.563], [12.65, 14.865, 14.885], [9.516, 14.192, 12.63], [0.54, 6.566, 2.63], [10.509, 13.707, 9.16], [2.763, 13.726, 8.476], [5.697, 11.175, 7.836], [1.716, 4.19, 14.615], [4.868, 12.858, 11.288], [14.401, 13.185, 8.553], [12.785, 1.04, 11.34], [1.806, 6.907, 6.445], [9.227, 2.131, 10.077], [10.286, 2.842, 13.745], [6.688, 14.855, 8.54], [13.247, 5.721, 14.537], [12.683, 12.193, 12.065], [3.953, 2.345, 7.548], [10.945, 2.062, 2.61], [8.574, 12.551, 5.343], [1.308, 11.376, 11.585], [14.066, 3.166, 2.214], [1.277, 7.634, 11.297], [2.306, 10.113, 8.404]], "Te": [[6.568, 6.129, 2.181], [5.282, 3.54, 13.397], [8.511, 10.751, 14.686], [4.364, 1.259, 4.411], [4.349, 13.693, 5.368], [8.821, 11.163, 2.465], [5.234, 1.678, 9.703], [13.977, 8.8, 10.313], [9.887, 1.348, 6.235], [3.898, 5.113, 0.919], [3.148, 3.912, 11.001], [11.959, 5.013, 11.079], [0.206, 11.673, 0.168], [12.116, 8.431, 1.638], [10.76, 13.688, 5.7], [0.072, 1.5, 8.871], [4.657, 7.262, 13.346], [2.847, 7.667, 1.854], [2.67, 14.392, 14.599], [8.632, 6.472, 13.311], [3.463, 5.406, 5.119], [3.734, 8.495, 7.112], [8.389, 11.114, 11.108], [3.952, 11.621, 14.755], [5.841, 10.119, 3.657], [7.998, 1.385, 2.563], [1.867, 8.047, 14.06], [4.214, 5.951, 9.421], [8.283, 4.663, 0.423], [6.45, 12.833, 14.63], [8.185, 11.51, 8.231], [13.713, 6.159, 5.478], [13.78, 10.899, 6.663], [6.314, 1.042, 12.868], [11.825, 10.19, 8.601], [7.243, 4.795, 11.406], [14.988, 11.544, 2.924], [8.927, 5.387, 9.133], [14.176, 9.182, 14.537], [6.171, 3.916, 3.958], [14.863, 14.46, 5.397], [12.945, 6.592, 9.051], [1.596, 0.237, 12.185], [1.386, 2.4, 3.001], [10.595, 8.642, 14.327], [5.272, 0.738, 1.822], [5.078, 9.308, 11.498], [10.463, 4.895, 2.891], [6.734, 7.96, 5.255], [14.4, 4.701, 12.365], [0.747, 1.98, 6.079], [9.52, 8.286, 5.424], [8.219, 8.024, 8.527], [4.066, 12.735, 2.674], [9.706, 8.716, 10.84], [11.364, 4.778, 5.537], [0.735, 4.116, 9.367], [5.443, 8.985, 0.88], [7.332, 4.505, 6.505], [0.736, 14.691, 2.744], [2.546, 10.601, 3.702], [11.59, 11.47, 2.583], [12.803, 8.785, 4.951]]}}, "structure_relaxed_by_dft": {"cubic_cell_side_angstrom": 15.121, "positions_angstrom": {"Ge": [[9.017, 1.459, 12.569], [5.089, 13.483, 8.79], [2.522, 10.045, 10.642], [4.662, 4.542, 7.472], [12.198, 12.638, 9.869], [11.926, 14.397, 12.88], [15.056, 4.885, 0.801], [11.245, 1.01, 9.753], [2.721, 13.677, 10.976], [10.727, 1.088, 0.535]], "Se": [[8.779, 14.876, 0.811], [10.092, 7.519, 2.96], [11.615, 14.23, 3.514], [12.09, 1.81, 7.683], [12.658, 14.903, 15.085], [9.559, 14.277, 12.843], [0.791, 6.411, 2.503], [10.302, 13.981, 9.364], [2.773, 14.163, 8.627], [5.671, 11.416, 7.665], [1.622, 3.929, 14.587], [5.034, 13.073, 11.164], [14.261, 13.227, 8.831], [12.893, 0.944, 11.469], [1.727, 6.985, 6.904], [9.335, 2.303, 10.361], [10.43, 2.792, 13.965], [6.687, 0.011, 8.241], [13.336, 5.692, 14.543], [12.601, 12.207, 12.194], [3.732, 2.384, 7.749], [11.019, 1.961, 2.719], [8.206, 13.022, 5.201], [1.304, 11.853, 11.643], [14.214, 3.199, 2.269], [1.345, 8.007, 11.009], [2.496, 10.591, 8.311]], "Te": [[6.432, 6.2, 1.843], [5.284, 3.308, 13.411], [10.206, 11.102, 14.842], [4.516, 1.168, 4.787], [3.122, 13.301, 5.529], [9.322, 11.004, 2.34], [5.37, 1.72, 9.687], [14.095, 9.185, 9.887], [9.726, 1.582, 6.477], [3.925, 4.917, 0.59], [3.308, 3.694, 11.31], [12.128, 5.434, 11.095], [14.778, 11.628, 0.053], [12.483, 8.408, 2.721], [10.38, 14.031, 5.789], [15.054, 1.497, 8.875], [4.526, 7.419, 13.162], [2.866, 7.453, 1.431], [3.052, 15.003, 14.846], [8.944, 6.623, 13.378], [3.395, 5.576, 5.4], [3.676, 8.6, 7.283], [8.437, 11.18, 10.851], [3.73, 11.944, 14.044], [5.954, 9.753, 4.051], [8.171, 1.214, 2.878], [1.774, 7.96, 13.782], [4.236, 5.904, 9.712], [8.343, 4.863, 0.331], [6.079, 12.065, 0.314], [8.187, 11.676, 7.975], [14.084, 5.695, 5.38], [13.429, 12.046, 6.677], [6.491, 0.901, 12.794], [11.779, 10.437, 8.459], [6.913, 6.151, 11.4], [0.041, 11.358, 2.784], [8.575, 5.493, 9.232], [14.197, 8.987, 14.66], [5.724, 3.697, 4.192], [0.466, 14.302, 5.165], [13.147, 6.771, 8.949], [1.754, 0.521, 12.397], [1.435, 2.414, 2.964], [11.269, 8.656, 14.298], [5.467, 0.242, 2.342], [4.839, 9.938, 11.999], [10.602, 4.787, 2.843], [7.021, 7.472, 5.269], [14.594, 4.662, 12.193], [0.494, 1.808, 6.018], [9.72, 7.988, 5.678], [8.293, 8.193, 8.36], [4.222, 12.577, 3.056], [9.868, 8.846, 10.645], [11.668, 4.431, 5.408], [0.669, 4.079, 9.502], [6.3, 9.202, 1.288], [7.142, 4.221, 6.604], [1.317, 14.957, 1.986], [2.477, 10.19, 3.263], [11.787, 11.616, 3.428], [13.356, 8.395, 5.342]]}}, "run_times": ["melt and quench on a learned NEP in LAMMPS, and an anneal on PET-MAD-S 1.6, 6 runs (100 atoms): 1,258 to 1,329 s each on 4 vCPUs (AMD EPYC).", "r²SCAN+rVV10 relaxation in VASP, 6 runs (100 atoms): 1,192 to 3,141 s each on 16 vCPUs (AMD EPYC).", "r²SCAN response to a field in VASP, with no result: 149 s on 16 vCPUs (AMD EPYC).", "r²SCAN+rVV10 elastic constants in VASP, 6 runs (100 atoms): 1,263 to 1,999 s each on 16 vCPUs (AMD EPYC, Intel Xeon).", "HSE06 levels in VASP, 4 runs (100 atoms): 231 to 309 s each on 16 vCPUs (AMD EPYC, Intel Xeon).", "r²SCAN optical spectrum in VASP, 4 runs (100 atoms): 714 to 904 s each on 16 vCPUs (AMD EPYC).", "r²SCAN response to a field in VASP, 3 runs (100 atoms): 4,193 to 9,766 s each on 16 vCPUs (AMD EPYC).", "r²SCAN+rVV10 force constants in VASP, 2 runs (100 atoms): 660 to 675 s each on 16 vCPUs (AMD EPYC, Intel Xeon)."]}